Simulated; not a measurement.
{"formula": "Sb2O5", "space_group": "C2/c", "property": "Seebeck coefficient against doping and temperature", "of": {"carriers": "electrons"}, "method": {"name": "Boltzmann equation at a constant relaxation time, on r²SCAN's bands with spin–orbit coupling", "program": "The DFT code and BoltzTraP2 26.3.1"}, "notes": ["BoltzTraP2 interpolated the bands from 191 k-points that symmetry leaves distinct, and misses further points near the edges by about 1 meV.", "Each mass is that of one parabolic band with as many electrons and the same conductivity or Seebeck coefficient.", "The values without an axis are for grains of all orientations side by side. In so low a symmetry the axes are the conductivity's principal ones, which are found anew at each doping and temperature.", "While one sign of carrier conducts, the coefficient depends on how the relaxation time changes with energy, and not on its length. The second set of values has scattering in proportion to the density of states, which in doped crystals missed measurements by more, nearly always falling short, and sometimes had the wrong sign.", "The highest power factor is sought among the dopings of 10¹⁷ to 10²¹ per cm³ that give the coefficient the carriers' own sign, and leave the Fermi level within 0.5 eV of the gap.", "Doping only moves the Fermi level in the static crystal's bands, which is crude at 10²¹ per cm³. Phonon drag and polarons are left out, and whether the crystal can be so doped or so heated isn't calculated.", "The remaining notes are on the crystal's structure and ground state.", "The gap in r²SCAN is typically 20 to 30% too narrow, by our tests."], "caution": "Some of these results are doubtful; see the notes after them.", "values": {"net_doping_per_cm3": [1e+18, 1e+19, 1e+20, 1e+21], "seebeck_coefficient_microvolt_per_K": {"300 K": [-319, -141, -38, null], "600 K": [-410, -220, -75, null], "900 K": [-465, -272, -108, null]}, "seebeck_coefficient_with_scattering_by_density_of_states_microvolt_per_K": {"300 K": [-268, -101, -19, null], "600 K": [-357, -171, -41, null], "900 K": [-410, -218, -64, null]}, "seebeck_coefficient_by_axis_microvolt_per_K": {"best conducting": {"300 K": [-319, -141, -39, null], "600 K": [-411, -220, -76, null], "900 K": [-466, -272, -110, null]}, "second": {"300 K": [-319, -141, -39, null], "600 K": [-410, -220, -76, null], "900 K": [-465, -272, -109, null]}, "third": {"300 K": [-319, -140, -38, null], "600 K": [-410, -219, -74, null], "900 K": [-464, -270, -107, null]}}, "conductivity_over_relaxation_time_1e18_per_ohm_m_s": {"300 K": [0.11, 1.0, 8.9, null], "600 K": [0.1, 0.99, 8.8, null], "900 K": [0.096, 0.95, 8.5, null]}, "conductivity_over_relaxation_time_by_axis_1e18_per_ohm_m_s": {"best conducting": {"300 K": [0.11, 1.1, 9.6, null], "600 K": [0.11, 1.1, 9.5, null], "900 K": [0.1, 1.0, 9.2, null]}, "second": {"300 K": [0.11, 1.1, 9.2, null], "600 K": [0.1, 1.0, 9.0, null], "900 K": [0.098, 0.97, 8.8, null]}, "third": {"300 K": [0.097, 0.94, 8.0, null], "600 K": [0.091, 0.9, 7.8, null], "900 K": [0.087, 0.85, 7.6, null]}}, "undoped_seebeck_coefficient_microvolt_per_K": {"900 K": -682}, "undoped_seebeck_coefficient_with_scattering_by_density_of_states_microvolt_per_K": {"900 K": -685}, "undoped_seebeck_coefficient_by_axis_microvolt_per_K": {"best conducting": {"900 K": -700}, "second": {"900 K": -689}, "third": {"900 K": -653}}, "undoped_conductivity_over_relaxation_time_1e18_per_ohm_m_s": {"900 K": 0.004}, "undoped_conductivity_over_relaxation_time_by_axis_1e18_per_ohm_m_s": {"best conducting": {"900 K": 0.0043}, "second": {"900 K": 0.0041}, "third": {"900 K": 0.0037}}, "undoped_carriers_of_each_sign_per_cm3": {"900 K": 4.1e+16}, "fermi_level_above_the_conduction_band_bottom_eV": {"300 K": [-0.03, 0.05, 0.28, null], "600 K": [-0.11, 0.02, 0.27, null], "900 K": [-0.23, -0.03, 0.25, null]}, "conductivity_mass_in_electron_masses": {"300 K": [0.26, 0.27, 0.32, null], "600 K": [0.28, 0.28, 0.32, null], "900 K": [0.29, 0.3, 0.33, null]}, "seebeck_mass_in_electron_masses": {"300 K": [0.26, 0.26, 0.28, null], "600 K": [0.26, 0.26, 0.28, null], "900 K": [0.27, 0.27, 0.28, null]}, "highest_power_factor_over_relaxation_time_1e10_W_per_m_K2_s": {"300 K": 2.1, "600 K": 5.7, "900 K": 10}, "doping_at_that_power_factor_per_cm3": {"300 K": 1e+19, "600 K": 3e+19, "900 K": 7e+19}, "seebeck_coefficient_at_that_power_factor_microvolt_per_K": {"300 K": -131, "600 K": -132, "900 K": -133}, "gap_of_these_bands_eV": 1.36}, "structure": {"cell": {"a": 12.697, "b": 4.807, "c": 5.447, "beta": 103.74}, "sites": [["Sb", "8f", 0.1381, 0.241, 0.2805], ["O", "4e", 0, 0.4191, 0.25], ["O", "8f", 0.1029, 0.0848, 0.951], ["O", "8f", 0.2026, 0.4209, 0.6234]], "relaxed_in": "r²SCAN", "starting_structure": "a measured one from the Crystallography Open Database"}, "ground_state": {"method": "r²SCAN", "program": "dft", "energy_above_hull_meV_per_atom": 0, "magnetic_order": "none"}, "notes_on_the_results": {"notes": ["The bands have a gap of 1.36 eV, against a gap of 1.36 eV without spin–orbit coupling.", "Within 0.3 eV of their bottom, the conduction bands have minima at Γ (one valley).", "The undoped values hang on the gap, and the coefficient above all on the assumption that electrons and holes have the same relaxation time. At 900 K they hold only for a perfect crystal, since a real one's defects can outnumber so few carriers. At 900 K the coefficient can be tens of μV/K off, since the sums count no state over 18 kT from the Fermi level. At 300 and 600 K the gap is too wide for the sums to give them.", "A null Seebeck coefficient at one doping is where the Fermi level would lie over 0.5 eV beyond the gap, which wasn't calculated."], "on_the_method": {"known_error": "In our only tests with gaps over 1 eV in r²SCAN, on three oxides and TiCoSb, whose gaps reach 2.2 eV, it fell short of all 14 measured coefficients, typically by a third."}}, "run_times": {"this_property": ["r²SCAN+SOC single point with band energies, 3 runs (14 atoms, 60 k-points): from 12 s (bands at 41 k-points) to 21 s (bands at 72 k-points) on 16 vCPUs (AMD EPYC), summing to 53 s.", "BoltzTraP2, band interpolation and Boltzmann transport (14 atoms, 11 bands, 191 irreducible k-points): 6 s on 4 vCPUs (AMD EPYC).", "BoltzTraP2, band interpolation and search for valleys (14 atoms, 11 bands, 191 irreducible k-points): 3 s on 4 vCPUs (AMD EPYC).", "Together these used 15 vCPU-minutes."]}}